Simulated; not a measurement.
{"material": "amorphous SiO₂/largely crystalline HfO₂ with an oxide layer of 50% Mg and 50% Po, at 10.9×10¹⁴ cations/cm²", "family": "thinner and thicker dipole layers between amorphous silica and largely crystalline hafnia", "design": {"dopant": "Mg", "codopant": "Po", "share": 50, "cations": 12}, "added_cations_1e14_per_cm2": {"Mg": 5.44, "Po": 5.44}, "method": "Learned potentials made this structure. NEP89 quenched the two films, and PET-MAD relaxed them, and then, with every mass set to 25 u, melted the middle of the stack at 5000 K, held it at 3200 K for 4.5 ps, cooled it to 1400 K in 9 ps and then to 100 K, and relaxed it. r²SCAN at 500 eV (PAW, Γ point, dipole correction) then relaxed it for up to 12 steps, towards 0.12 eV/Å. Atoms tagged 0 stayed where the potentials put them, and those tagged 2 moved as one body. The undoped stacks' and crystalline oxides' values were calculated beforehand in the DFT code, with the same PAW files. A threshold shift is the vacuum step of a blank, which is the same stack with a layer of HfO₂, less this stack's. The blank's layer has as many cations as this one. What HSE06 adds to the blank is taken from a blank with eight. No cell was tested for whether bonds still join the silica to the hafnia.", "check_against_measurements": "At this dose the method failed its check. With La, Al and Y, mean shifts from the blank were 0.37 V off, where predicting no shift gives 0.29, though the three came out in the measured order. From the stack with no layer, which wasn't the check's zero, they were 0.20 V off. The measured values were interpolated or scaled from other doses, and the other elements and quantities are unchecked at this one. Measured with Mg alone, in other stacks: −0.2 V (Ritzenthaler et al., ICICDT 2015) and −0.5 V (Sato et al., VLSI Symposium 2008), both at unknown doses. No measured shift was compared for Po.", "limits": "There is no silicon channel, gate metal or fixed charge, and the layer was put at the interface by hand. The potentials have no explicit long-range electrostatics. PET-MAD's energies favour large dipoles more than r²SCAN's do, so it probably exaggerates differences between layers. The slab's free faces can set its gap. The melt's height is fixed by an assumed volume for each oxide, which the added thickness mostly repeats.", "note": "This is one small glass. Its step scatters from glass to glass by 0.6 to 1.2 V, depending on the layer, so only the mean of many is a prediction. A state's shares are as the DFT code divides it among the atoms, and another division would give other shares.", "zero_of_the_shifts": "The blank only adds HfO₂ to HfO₂, which should shift nothing, yet its vacuum step lies 0.41 ± 0.05 V from that of the stack with no layer, for an unknown cause. So the zero of these shifts is unsure by about that much, and those from the blank were mostly more negative than the measured ones.", "threshold_shift_of_all_cells_V": {"mean": -0.661, "standard_error": 0.072, "cells": 127, "mean_from_the_stack_with_no_layer": -0.252}, "r2SCAN": {"vacuum_step_hafnia_less_silica_eV": -1.582, "slab_gap_eV": 3.398, "highest_filled_state_shares": {"O": 0.91, "Si": 0.01, "Hf": 0.03, "Mg": 0.01, "Po": 0.05}, "lowest_empty_state_shares": {"O": 0.46, "Si": 0.01, "Hf": 0.03, "Mg": 0.01, "Po": 0.49}, "threshold_shift_V": 1.488, "largest_force_left_eV_per_angstrom": 0.184, "dopants": {"Mg": {"effective_coordination_number": 4.41, "oxygen_bond_angstrom": 2.038, "share_of_its_oxygens_on_Si": 0.35, "share_of_its_oxygens_on_Hf": 0.58}, "Po": {"effective_coordination_number": 3.88, "oxygen_bond_angstrom": 2.103, "share_of_its_oxygens_on_Si": 0.25, "share_of_its_oxygens_on_Hf": 0.67}}, "Si_O_Si_bridges": 41, "oxygens_on_one_Si": 14, "O_O_bonds": 0}, "HSE06_on_that_structure": {"vacuum_step_hafnia_less_silica_eV": -1.667, "slab_gap_eV": 4.245}, "structure_from_the_learned_potentials": {"cell_angstrom": [10.5, 10.5, 30.0], "elements": "O O O O Si O O Si O O O Si O O Si O O Si O O O O O O O O O O Si O Si O Si O O Si O Si O O O O Si O Si O O Si O O Si Si Si O O Si O O O O O Si Si O Si Si O Si Si Si O O O O O O O O O O O Hf Hf O Hf Hf O O O O O O O O O O O O O Hf O Hf O Hf O O O Hf O O O O Hf O O O O O Hf O Hf O Hf Hf Hf Hf Hf Hf Hf Hf O O O Hf Hf O O Hf O O O Hf O Hf O O O Mg O O O O Mg Po O O O O Po O Po O O Mg Po Mg Po Mg O Po O O Mg O", "tags": "101111010100111100110011010010011000100010010101010101110000000101001001112111112221212111222121222222121211122211112212112111112122122222221112111111111111111111111111111111", "positions_angstrom": [[1.39, 1.949, 9.92], [8.316, 8.392, 5.463], [3.124, 3.615, 11.267], [1.896, 5.224, 18.401], [0.789, 1.528, 13.172], [1.232, 2.316, 14.566], [6.318, 6.711, 5.284], [2.685, 2.09, 10.937], [1.421, 1.264, 5.538], [6.272, 0.352, 10.386], [6.534, 1.057, 5.963], [5.37, 5.598, 5.976], [4.083, 9.341, 10.145], [4.409, 5.573, 9.76], [8.496, 6.695, 11.474], [7.691, 2.872, 11.915], [9.181, 1.003, 5.604], [1.27, 0.757, 8.835], [8.317, 5.294, 12.341], [8.877, 1.094, 10.521], [0.269, 9.429, 5.739], [5.67, 9.144, 5.771], [6.97, 3.99, 14.223], [2.941, 7.52, 8.753], [2.613, 5.385, 7.579], [3.583, 6.038, 12.346], [7.86, 4.992, 8.14], [8.038, 2.604, 7.321], [4.012, 4.464, 12.338], [3.978, 0.631, 5.739], [2.709, 4.539, 6.195], [9.196, 6.224, 10.044], [2.618, 8.659, 9.838], [3.137, 3.019, 6.492], [5.168, 0.045, 8.036], [8.206, 8.943, 8.363], [1.474, 9.768, 9.463], [0.126, 0.5, 6.122], [1.202, 4.577, 5.603], [2.591, 0.856, 7.908], [2.212, 1.384, 12.313], [9.595, 8.329, 7.785], [6.825, 8.054, 6.046], [3.817, 3.808, 13.775], [2.78, 1.459, 6.407], [3.966, 1.413, 10.206], [8.992, 4.563, 5.801], [7.146, 4.232, 12.63], [10.44, 6.802, 5.81], [7.71, 10.198, 12.467], [10.389, 5.257, 6.283], [9.754, 8.956, 16.538], [3.793, 6.082, 8.42], [7.019, 7.26, 11.364], [9.394, 3.634, 9.948], [7.764, 10.439, 10.873], [3.939, 5.173, 5.307], [8.042, 10.459, 7.798], [7.034, 8.044, 7.674], [0.086, 0.824, 7.734], [4.993, 6.322, 7.377], [9.786, 8.22, 6.169], [7.77, 4.099, 6.791], [8.232, 9.152, 9.957], [9.235, 4.966, 9.01], [4.859, 0.176, 9.635], [6.305, 4.276, 6.132], [5.329, 0.082, 6.413], [9.129, 2.57, 11.153], [7.97, 1.132, 6.686], [10.423, 5.112, 7.918], [2.076, 8.13, 11.275], [4.548, 5.302, 18.856], [9.688, 3.387, 20.831], [5.648, 7.004, 24.661], [9.729, 5.385, 18.76], [9.774, 8.754, 19.132], [4.466, 3.538, 20.985], [4.479, 0.086, 21.102], [4.589, 1.947, 18.806], [8.41, 1.752, 22.899], [1.69, 8.749, 24.288], [4.277, 0.001, 23.188], [5.28, 10.245, 17.27], [9.524, 3.503, 23.188], [5.735, 5.073, 20.587], [5.688, 5.247, 22.705], [10.364, 7.447, 16.831], [8.785, 8.706, 15.146], [9.765, 6.929, 21.034], [8.09, 6.999, 24.714], [2.838, 0.0, 24.712], [3.161, 5.251, 22.9], [7.434, 6.802, 17.118], [0.397, 7.002, 24.66], [1.89, 2.935, 20.044], [5.648, 3.5, 24.663], [0.44, 8.749, 22.703], [2.838, 3.5, 24.716], [1.69, 5.25, 24.288], [8.089, 10.5, 24.712], [6.942, 8.749, 24.289], [8.303, 9.499, 17.336], [1.69, 1.748, 24.288], [4.402, 1.568, 15.345], [0.438, 5.251, 22.702], [4.578, 3.669, 16.839], [8.365, 10.257, 19.363], [4.931, 6.942, 21.068], [3.161, 1.752, 22.899], [8.412, 8.75, 22.899], [8.41, 5.251, 22.898], [5.939, 5.323, 17.254], [7.018, 3.321, 20.613], [0.254, 10.193, 16.645], [4.126, 8.611, 19.218], [8.089, 3.502, 24.715], [5.688, 1.742, 22.706], [2.886, 3.162, 15.396], [0.438, 1.741, 22.704], [3.19, 3.502, 18.67], [7.2, 8.434, 19.58], [6.941, 1.748, 24.29], [5.589, 8.887, 20.621], [0.298, 5.467, 16.837], [8.459, 3.369, 19.127], [0.536, 1.61, 20.56], [5.735, 1.874, 17.007], [4.275, 3.502, 23.192], [5.73, 1.708, 20.515], [2.838, 7.0, 24.713], [5.689, 8.748, 22.705], [9.67, 10.461, 21.095], [9.527, 0.001, 23.187], [6.941, 5.25, 24.29], [3.161, 8.75, 22.898], [0.398, 3.502, 24.658], [4.276, 7.002, 23.189], [5.648, 0.001, 24.661], [0.397, 0.001, 24.66], [7.025, 1.203, 15.456], [0.56, 8.821, 20.57], [7.148, 5.264, 19.111], [9.526, 7.001, 23.186], [10.31, 2.577, 12.286], [1.783, 7.254, 20.152], [2.211, 2.434, 17.266], [8.452, 7.021, 18.96], [2.03, 5.041, 15.789], [9.913, 3.371, 17.166], [1.592, 10.446, 20.009], [9.754, 1.497, 18.975], [9.28, 9.287, 13.292], [1.382, 6.65, 12.432], [6.944, 0.1, 20.745], [9.659, 7.584, 12.258], [5.011, 6.574, 16.067], [0.06, 0.165, 13.415], [5.823, 0.787, 13.844], [2.854, 8.008, 17.082], [6.798, 8.515, 16.125], [7.195, 1.62, 18.644], [7.233, 3.62, 16.909], [3.178, 6.85, 18.786], [8.673, 3.325, 15.357], [5.299, 6.554, 11.112], [3.308, 9.827, 17.83], [0.397, 1.576, 17.205], [5.552, 9.412, 14.316], [0.646, 5.441, 20.341], [5.653, 4.604, 12.025], [1.802, 7.478, 14.128], [3.104, 6.822, 15.482], [9.489, 5.153, 15.316]]}, "structure_after_r2SCAN": {"cell_angstrom": [10.5, 10.5, 30.0], "elements": "O O O O Si O O Si O O O Si O O Si O O Si O O O O O O O O O O Si O Si O Si O O Si O Si O O O O Si O Si O O Si O O Si Si Si O O Si O O O O O Si Si O Si Si O Si Si Si O O O O O O O O O O O Hf Hf O Hf Hf O O O O O O O O O O O O O Hf O Hf O Hf O O O Hf O O O O Hf O O O O O Hf O Hf O Hf Hf Hf Hf Hf Hf Hf Hf O O O Hf Hf O O Hf O O O Hf O Hf O O O Mg O O O O Mg Po O O O O Po O Po O O Mg Po Mg Po Mg O Po O O Mg O", "tags": "101111010100111100110011010010011000100010010101010101110000000101001001112111112221212111222121222222121211122211112212112111112122122222221112111111111111111111111111111111", "positions_angstrom": [[1.394, 1.99, 9.87], [8.316, 8.392, 5.463], [3.08, 3.628, 11.231], [2.005, 4.518, 17.98], [0.813, 1.263, 12.943], [1.171, 1.796, 14.455], [6.318, 6.711, 5.284], [2.711, 2.1, 10.85], [1.421, 1.264, 5.538], [6.257, 0.324, 10.394], [6.534, 1.057, 5.963], [5.37, 5.598, 5.976], [4.051, 9.394, 10.163], [4.321, 5.66, 9.836], [8.455, 6.614, 11.433], [7.751, 2.798, 11.99], [9.181, 1.003, 5.604], [1.27, 0.757, 8.835], [8.295, 5.232, 12.303], [8.841, 1.077, 10.461], [0.269, 9.429, 5.739], [5.67, 9.144, 5.771], [7.009, 3.926, 14.256], [2.97, 7.572, 8.669], [2.613, 5.385, 7.579], [3.589, 5.761, 12.704], [7.86, 4.992, 8.14], [8.038, 2.604, 7.321], [4.074, 4.242, 12.377], [3.978, 0.631, 5.739], [2.709, 4.539, 6.195], [9.168, 6.222, 10.007], [2.626, 8.647, 9.809], [3.137, 3.019, 6.492], [5.168, 0.045, 8.036], [8.206, 8.943, 8.363], [1.472, 9.782, 9.511], [0.126, 0.5, 6.122], [1.202, 4.577, 5.603], [2.591, 0.856, 7.908], [2.281, 1.273, 12.174], [9.595, 8.329, 7.785], [6.825, 8.054, 6.046], [4.091, 3.188, 13.568], [2.78, 1.459, 6.407], [4.019, 1.488, 10.123], [8.992, 4.563, 5.801], [7.146, 4.162, 12.658], [10.44, 6.802, 5.81], [7.699, 10.082, 12.4], [10.389, 5.257, 6.283], [9.805, 8.303, 16.146], [3.793, 6.082, 8.42], [6.999, 7.227, 11.404], [9.388, 3.638, 9.966], [7.763, 10.406, 10.822], [3.939, 5.173, 5.307], [8.042, 10.459, 7.798], [7.034, 8.044, 7.674], [0.086, 0.824, 7.734], [4.993, 6.322, 7.377], [9.786, 8.22, 6.169], [7.77, 4.099, 6.791], [8.234, 9.106, 9.954], [9.235, 4.966, 9.01], [4.853, 0.191, 9.61], [6.305, 4.276, 6.132], [5.329, 0.082, 6.413], [9.133, 2.526, 11.125], [7.97, 1.132, 6.686], [10.423, 5.112, 7.918], [2.195, 7.96, 11.227], [4.66, 4.652, 18.352], [9.747, 2.725, 20.351], [5.673, 6.285, 24.153], [9.827, 4.681, 18.27], [9.835, 8.062, 18.632], [4.488, 2.854, 20.408], [4.516, -0.632, 20.594], [4.599, 1.157, 18.339], [8.436, 1.034, 22.391], [1.716, 8.03, 23.78], [4.302, -0.718, 22.68], [5.443, 9.474, 16.812], [9.55, 2.784, 22.68], [5.807, 4.395, 20.078], [5.714, 4.528, 22.197], [10.426, 6.8, 16.437], [8.866, 8.082, 14.744], [9.792, 6.221, 20.53], [8.115, 6.28, 24.206], [2.864, -0.719, 24.204], [3.187, 4.532, 22.392], [7.525, 6.157, 16.679], [0.423, 6.283, 24.152], [1.908, 2.306, 19.674], [5.673, 2.781, 24.155], [0.466, 8.03, 22.194], [2.864, 2.781, 24.207], [1.715, 4.531, 23.779], [8.115, 9.781, 24.204], [6.968, 8.03, 23.781], [8.333, 8.877, 16.896], [1.716, 1.029, 23.78], [4.294, 0.79, 15.076], [0.464, 4.532, 22.193], [4.691, 2.978, 16.435], [8.405, 9.559, 18.901], [4.955, 6.236, 20.566], [3.187, 1.033, 22.391], [8.438, 8.031, 22.39], [8.435, 4.532, 22.39], [6.053, 4.669, 16.723], [7.046, 2.613, 20.116], [0.306, 9.544, 16.191], [4.167, 7.934, 18.709], [8.114, 2.783, 24.207], [5.714, 1.023, 22.198], [2.987, 2.552, 15.128], [0.463, 1.022, 22.196], [3.3, 2.831, 18.374], [7.246, 7.729, 19.092], [6.966, 1.03, 23.782], [5.628, 8.168, 20.126], [0.455, 4.872, 16.416], [8.501, 2.685, 18.652], [0.577, 0.903, 20.057], [5.816, 1.18, 16.615], [4.301, 2.782, 22.684], [5.784, 0.967, 20.03], [2.864, 6.281, 24.205], [5.715, 8.029, 22.197], [9.723, 9.755, 20.592], [9.552, -0.718, 22.678], [6.967, 4.531, 23.782], [3.187, 8.031, 22.39], [0.424, 2.783, 24.149], [4.302, 6.283, 22.681], [5.674, -0.718, 24.153], [0.423, -0.718, 24.152], [6.963, 0.634, 14.963], [0.624, 8.118, 20.068], [7.253, 4.609, 18.67], [9.552, 6.282, 22.678], [10.352, 2.443, 12.216], [1.831, 6.549, 19.673], [2.284, 1.816, 16.942], [8.547, 6.322, 18.53], [2.182, 4.465, 15.348], [9.947, 2.683, 16.695], [1.639, 9.755, 19.489], [9.798, 0.828, 18.488], [9.284, 9.092, 13.133], [1.239, 6.5, 12.208], [6.992, -0.629, 20.3], [9.724, 7.436, 12.124], [5.137, 5.979, 15.593], [0.101, -0.12, 12.932], [5.653, 0.126, 13.493], [2.951, 7.35, 16.546], [6.847, 7.837, 15.695], [7.221, 0.87, 18.216], [7.334, 2.898, 16.612], [3.24, 6.169, 18.282], [8.741, 2.786, 14.985], [5.247, 6.492, 11.273], [3.431, 9.126, 17.28], [0.496, 0.938, 16.655], [5.481, 8.732, 13.902], [0.687, 4.721, 19.883], [5.688, 4.526, 11.982], [1.59, 7.151, 13.964], [3.241, 6.239, 14.838], [9.693, 4.525, 14.875]]}, "run_times": ["melt and quench of 2 cells with the learned potential PET-MAD, 64 runs (174 atoms): 2,159 to 5,844 s each on 4 vCPUs (AMD EPYC, Intel Xeon).", "r²SCAN relaxation, 128 runs (174 atoms): 508 to 2,954 s each on 16 vCPUs (AMD EPYC, Intel Xeon).", "HSE06 single point, 4 runs (174 atoms): 959 to 1,443 s each on 16 vCPUs (AMD EPYC)."]}